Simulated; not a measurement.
{"formula": "KFeO2", "space_group": "Pbca", "property": "relaxed structure and ground state", "method": {"name": "PBEsol", "program": "VASP 6.6.1", "in_general": "The crystal is relaxed with density functional theory in VASP, a plane-wave PAW code, using PBEsol, a GGA functional, with spin. DFT starts from a learned potential's guess (PET-MAD or PET-OMat) where that lies near the starting structure, and from the starting structure too where the guess goes far. A few collinear magnetic orders are tried wherever a moment survives, and the relaxation keeps the starting symmetry unless such an order lowers it. All this is at 0 K, for perfectly ordered crystals, without zero-point energy, spin–orbit coupling, a Hubbard U or long-range dispersion forces. VASP gives the energies, forces and stresses, and our own optimiser moves the atoms and the cell, with the stress corrected for the finite cutoff."}, "values": {"volume_Å3_per_atom": 15.08, "density_g_per_cm3": 3.5, "formation_energy_eV_per_atom": -1.536, "band_gap_eV": 1.58, "least_direct_gap_eV": 1.58, "magnetic_order": "antiferromagnetic", "net_spin_moment_μB_per_formula_unit": 0.0, "largest_atomic_spin_moment_μB": 3.09}, "structure": {"cell": {"a": 5.517, "b": 11.076, "c": 15.789}, "sites": [["K", "8c", 0.1829, 0.2329, 0.1845], ["K", "8c", 0.2468, 0.0137, 0.5625], ["Fe", "8c", 0.2061, 0.2349, 0.4358], ["Fe", "8c", 0.2514, 0.5089, 0.8111], ["O", "8c", 0.065, 0.5243, 0.217], ["O", "8c", 0.0996, 0.7089, 0.0221], ["O", "8c", 0.1657, 0.5891, 0.4008], ["O", "8c", 0.202, 0.1666, 0.8426]], "relaxed_in": "PBEsol", "starting_structure": "a measured one from the Crystallography Open Database", "before_relaxation": {"space_group": "Pbca", "cell": {"a": 5.577, "b": 11.227, "c": 15.89}, "sites": [["K", "8c", 0.184, 0.238, 0.18], ["K", "8c", 0.242, 0.008, 0.572], ["Fe", "8c", 0.215, 0.237, 0.435], ["Fe", "8c", 0.243, 0.506, 0.817], ["O", "8c", 0.068, 0.519, 0.216], ["O", "8c", 0.091, 0.711, 0.017], ["O", "8c", 0.157, 0.584, 0.404], ["O", "8c", 0.218, 0.169, 0.839]]}}, "measured": ["Measured at an unlisted temperature: a = 5.577 Å, b = 11.227 Å and c = 15.890 Å (Tomkowicz and Szytuła, Journal of Physics and Chemistry of Solids 38, 1117, 1977; COD 1530885). The relaxed volume is 3.0% smaller. In the measured cell, the relaxed fractional coordinates put every atom within 0.17 Å of its measured place. One K atom's 2 nearest K in the measured crystal lie at a mean of 3.31 Å, and in the relaxed one the same atoms lie at a mean of 3.39 Å. Either the calculation or the measurement may be at fault, since published coordinates are often much less sure than the cell."], "notes_on_the_results": {"notes": ["Relaxed KFeO₂: space group Pbca, 64 atoms in the primitive cell, 15.08 Å³ per atom, 3.50 g/cm³", "Neighbours: K1 has 8 O at 2.73 to 3.33 Å and 1 Fe at 3.24 Å [1 more O at 3.67 Å]. K2 has 8 O (4 at 2.64 to 2.73 and 4 at 3.18 to 3.45 Å), 1 Fe at 3.17 Å and 4 K at 3.37 to 3.44 Å [1 more O at 3.76 Å]. Fe1 and Fe2 have 4 O at 1.83 to 1.85 Å [FeO₄ tetrahedron, angles 107 to 114°]. O1 has 2 Fe at 1.84 Å (133° apart) and 4 K (2 at 2.67 to 2.75 and 2 at 3.10 to 3.33 Å). O2 and O4 have 2 Fe at 1.83 to 1.84 Å (139 to 142° apart) and 4 K at 2.67 to 3.38 Å. O3 has 2 Fe at 1.84 and 1.85 Å (131° apart) and 3 K (1 at 2.64, 1 at 2.73 and 1 at 2.84 Å). The shortest Fe–Fe distance is 3.35 Å.", "DFT ends in this structure from the starting structure.", "Formation energy: −1.536 eV per atom, from bcc K (space group Im-3m), hcp Fe (space group P6_3/mmc, antiferromagnetic in PBEsol, unlike the real metal; PBEsol puts this form 36 meV per atom lower than bcc Fe) and O₂ molecules.", "Magnetism: antiferromagnetic, with no net moment. Spins are opposed in all of the Fe1–Fe2 pairs at 3.35 Å and in all of the Fe2–Fe2 pairs at 3.37 Å. The spins form alternating (001) layers, 2.0 Å apart. The pairs that O bridges at over 140° are Fe–O–Fe at 3.46 Å (142°), all opposed. The moments within atomic spheres, whose radii are about 0.4 of each atom's shortest bond and so grow with it, are Fe1 ±3.09, Fe2 ±3.09 μB. A doubled cell would be over our limit of 80 atoms, so spins that are one cell apart were parallel in every start.", "This is the lowest state found from nine collinear starts. On the structure relaxed from parallel spins, rougher runs with fewer k-points give the states these energies in meV per Fe, by the share of pairs that are opposed: this order (all of Fe1–Fe2 at 3.38 Å, all of Fe2–Fe2 at 3.41 Å, all of Fe1–Fe1 at 3.48 Å and all of Fe1–Fe2 at 3.50 Å), −654; none of Fe1–Fe2 at 3.38 Å, all of Fe2–Fe2 at 3.41 Å, all of Fe1–Fe1 at 3.48 Å and all of Fe1–Fe2 at 3.50 Å, −521; all of Fe1–Fe2 at 3.38 Å, all of Fe2–Fe2 at 3.41 Å, all of Fe1–Fe1 at 3.48 Å and none of Fe1–Fe2 at 3.50 Å, −511; parallel, 0. With each relaxed and with the full k-points, this state lies 728 meV per Fe below parallel spins. The list leaves out further states, from −505 up. In the list, the state at 0 is a metal.", "Band gap (PBEsol): 1.58 eV, direct, at a point near k = (0.4, 0, 0). The valence bands are as high at a point near k = (0.38, 0.47, 0.37), to within 0.01 eV. Here k is in the reciprocal axes of the conventional cell."]}, "run_times": {"this_calculation": ["The learned potential PET-OMat, first guess at the structure, which DFT may not use (64 atoms): 15 s on 4 vCPUs (AMD EPYC).", "VASP, PBEsol single point, 24 runs (64 atoms): from 8.2 min (16 k-points, light settings) to 63 min (48 k-points, spin-polarised) on 32 vCPUs, summing to 9.7 h.", "The learned potential PET-OMat, finite-difference Hessian to precondition DFT's relaxation, 5 runs (64 atoms): 14 to 25 s each on 4 vCPUs, summing to 97 s.", "VASP, PBEsol relaxation, 5 runs (64 atoms, spin-polarised): from 66 min (6 k-points, 6 steps) to 5.9 h (30 k-points, 11 steps) on 32 vCPUs, summing to 13 h.", "VASP, PBEsol single point with band energies (64 atoms, 30 k-points, bands at 101 k-points, spin-polarised): 6.9 h on 32 vCPUs (Intel Xeon).", "Together these used 964 vCPU-hours."]}}